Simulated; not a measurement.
{"formula": "CaAl2O4", "space_group": "P2_1/c", "property": "electric field gradients and quadrupole couplings", "method": {"name": "r²SCAN", "program": "dft", "known_error": "In our tests on 74 crystals, 83 quadrupole couplings of various elements lay typically 10% from the measured ones, and within 25% four times in five, though small ones can be far off."}, "notes": ["The gradients are for atoms at rest. Vzz is the tensor's principal value of largest size. A coupling is the size of eQVzz/h, for the isotope's tabulated quadrupole moment Q (Stone, IAEA, INDC(NDS)-0833, 2021). A site's number counts its element's sites in the structure's order.", "The remaining notes are on the crystal's structure and ground state.", "The measured crystal that matches it was made under high pressure, and may be only metastable at normal pressure.", "A real form can lie above another if it is made at high pressure or temperature. DFT can also misrank two forms, as r²SCAN puts rutile above anatase, and hcp Co above bcc.", "The gap in r²SCAN is typically 20 to 30% too narrow, by our tests."], "caution": "Some of these results are doubtful; see the notes after them.", "structure": {"cell": {"a": 7.937, "b": 8.604, "c": 10.273, "beta": 95}, "sites": [["Ca", "4e", 0.0008, 0.2141, 0.128], ["Ca", "4e", 0.4653, 0.2413, 0.146], ["Al", "4e", 0.1787, 0.5559, 0.1388], ["Al", "4e", 0.2255, 0.059, 0.3682], ["Al", "4e", 0.2934, 0.6082, 0.6162], ["Al", "4e", 0.304, 0.0976, 0.8901], ["O", "4e", 0.0212, 0.5155, 0.8301], ["O", "4e", 0.151, 0.7424, 0.0726], ["O", "4e", 0.2147, 0.0654, 0.0393], ["O", "4e", 0.23, 0.2442, 0.2922], ["O", "4e", 0.2712, 0.0778, 0.5376], ["O", "4e", 0.2844, 0.5752, 0.2973], ["O", "4e", 0.3495, 0.5665, 0.7824], ["O", "4e", 0.4886, 0.6578, 0.5612]], "relaxed_in": "r²SCAN", "starting_structure": "a measured one from the Crystallography Open Database"}, "values": {"sites": {"Ca1": {"Vzz_1e21_V_per_m2": 4.0, "asymmetry": 0.71, "isotope": "43Ca", "quadrupole_coupling_size_MHz": 3.94, "highest_NQR_line_MHz": 0.8}, "Ca2": {"Vzz_1e21_V_per_m2": 2.32, "asymmetry": 0.45, "isotope": "43Ca", "quadrupole_coupling_size_MHz": 2.29, "highest_NQR_line_MHz": 0.48}, "Al1": {"Vzz_1e21_V_per_m2": -0.84, "asymmetry": 0.97, "isotope": "27Al", "quadrupole_coupling_size_MHz": 2.99, "highest_NQR_line_MHz": 0.796}, "Al2": {"Vzz_1e21_V_per_m2": -1.27, "asymmetry": 0.15, "Vzz_axis": "at 25° to its shortest bond (to O)", "isotope": "27Al", "quadrupole_coupling_size_MHz": 4.49, "highest_NQR_line_MHz": 1.34}, "Al3": {"Vzz_1e21_V_per_m2": -1.26, "asymmetry": 0.55, "Vzz_axis": "at 18° to its shortest bond (to O)", "isotope": "27Al", "quadrupole_coupling_size_MHz": 4.48, "highest_NQR_line_MHz": 1.27}, "Al4": {"Vzz_1e21_V_per_m2": 1.41, "asymmetry": 0.3, "Vzz_axis": "at 53° to its shortest bond (to O)", "isotope": "27Al", "quadrupole_coupling_size_MHz": 5.01, "highest_NQR_line_MHz": 1.48}, "O1": {"Vzz_1e21_V_per_m2": 2.01, "asymmetry": 0.79, "isotope": "17O", "quadrupole_coupling_size_MHz": 1.24, "highest_NQR_line_MHz": 0.34}, "O2": {"Vzz_1e21_V_per_m2": -2.3, "asymmetry": 0.99, "isotope": "17O", "quadrupole_coupling_size_MHz": 1.42, "highest_NQR_line_MHz": 0.377}, "O3": {"Vzz_1e21_V_per_m2": 2.28, "asymmetry": 0.71, "isotope": "17O", "quadrupole_coupling_size_MHz": 1.41, "highest_NQR_line_MHz": 0.392}, "O4": {"Vzz_1e21_V_per_m2": 2.53, "asymmetry": 0.95, "isotope": "17O", "quadrupole_coupling_size_MHz": 1.56, "highest_NQR_line_MHz": 0.417}, "O5": {"Vzz_1e21_V_per_m2": 2.49, "asymmetry": 0.76, "isotope": "17O", "quadrupole_coupling_size_MHz": 1.54, "highest_NQR_line_MHz": 0.425}, "O6": {"Vzz_1e21_V_per_m2": 2.0, "asymmetry": 0.49, "isotope": "17O", "quadrupole_coupling_size_MHz": 1.24, "highest_NQR_line_MHz": 0.355}, "O7": {"Vzz_1e21_V_per_m2": 2.97, "asymmetry": 0.42, "isotope": "17O", "quadrupole_coupling_size_MHz": 1.84, "highest_NQR_line_MHz": 0.533}, "O8": {"Vzz_1e21_V_per_m2": 2.69, "asymmetry": 0.47, "isotope": "17O", "quadrupole_coupling_size_MHz": 1.67, "highest_NQR_line_MHz": 0.481}}}, "ground_state": {"method": "r²SCAN", "program": "dft", "energy_above_hull_meV_per_atom": 10, "magnetic_order": "none"}, "notes_on_the_results": {"notes": ["By Löwdin's projections, Al2's p orbital along the axis of Vzz holds 0.42 electrons, and the two across it 0.40 each on average; Al3's p orbital along the axis of Vzz holds 0.43 electrons, and the two across it 0.40 each on average; Al4's p orbital along the axis of Vzz holds 0.39 electrons, and the two across it 0.42 each on average. These counts move charge from anions to cations, so they compare only between sites with like neighbours, and to about 0.03 electron. In our tests an imbalance of under 0.2 electron followed the gradient poorly.", "Where the asymmetry is near 1, Vzz's sign and axis say little.", "The remaining notes are on the crystal's structure and ground state.", "The crystal lies 10 meV per atom above another structure of this formula, one from the Materials Project in space group P2_1/m."]}, "run_times": {"this_property": ["r²SCAN single point with electric field gradients (56 atoms, 60 k-points): 9 s on 16 vCPUs (AMD EPYC).", "r²SCAN single point (56 atoms, 60 k-points): 18 s on 16 vCPUs (AMD EPYC).", "Together these used 7.2 vCPU-minutes."]}}